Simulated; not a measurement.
{"formula": "Cs2PtVS4", "space_group": "Fddd", "property": "orbital make-up of the electronic states", "method": {"name": "r²SCAN+rVV10, with Löwdin's projections of the states", "program": "our DFT code", "known_error": "In our tests on 61 crystals, our DFT code and VASP agreed within 0.05 eV on a centre and 1 point on a share nine times in ten, but another choice of orbitals often changes a share by 10 to 60% of itself, and typically moves a centre by 0.1 eV, or by 0.3 for an early metal's d and 0.7 for a metal's p."}, "notes": ["Our DFT code projects the states on free atoms' orbitals, made orthogonal by Löwdin's method, and our own script averages over energy, so counts and shares are approximate.", "A shell's centre is the mean energy of the middle 80% of its filled states, over all its element's atoms, and its marks are the means around their 10% and 90% points. Its count includes its share of the bonds, so a formally empty shell has one too.", "Energies are from the valence-band top, and states are counted down to −12 eV, or −17 for Cs 5p, V 3d and S 3p. A shell may have gaps between its marks, so its centre is a mean and needn't be a level. Weight in a distant band can pull a mark far out, and the centre too.", "The shares of the highest filled and the lowest empty state are means over any states that are degenerate with them. Those within 0.3 eV can differ, since a flatter band nearby can outweigh that state.", "The rest of the states lies in shells that aren't named, such as most elements' outer s, or in no orbital, as between the atoms. Most metals' empty p shells aren't projected on, so their neighbours' counts and shares take in part of that weight.", "The empty d shell of Cs isn't projected on, so the other atoms' shares take in part of that weight.", "These states are calculated without spin–orbit coupling, which would split Cs 5p and Pt 5d.", "The remaining notes are on the crystal's structure and ground state.", "r²SCAN+rVV10 can choose the wrong magnetic order, or give one to a crystal that really has none."], "caution": "The crystal's structure or ground state is in some doubt; see the notes after the results.", "values": {"filled_shells": {"Cs 5p": {"electrons_per_atom": 6.0, "centre_eV": -8.57, "lower_mark_eV": -8.8, "upper_mark_eV": -8.1}, "Pt 5d": {"electrons_per_atom": 8.6, "centre_eV": -3.34, "lower_mark_eV": -5.1, "upper_mark_eV": -0.5}, "V 3d": {"electrons_per_atom": 3.8, "centre_eV": -2.85, "lower_mark_eV": null, "upper_mark_eV": -1.0}, "S 3p": {"electrons_per_atom": 4.7, "centre_eV": -3.24, "lower_mark_eV": -5.1, "upper_mark_eV": -0.8}}, "shares_within_0.3_eV_of_the_valence_band_top_percent": {"S 3p": 56, "Pt 5d": 31, "V 3d": 8, "the rest": 5}, "shares_within_0.3_eV_of_the_conduction_band_bottom_percent": {"S 3p": 47, "Pt 5d": 32, "V 3d": 17, "the rest": 5}, "shares_of_the_highest_filled_state_percent": {"S 3p": 62, "Pt 5d": 27, "V 3d": 5, "the rest": 5}, "shares_of_the_lowest_empty_state_percent": {"Pt 5d": 41, "S 3p": 35, "V 3d": 19, "the rest": 6}}, "structure": {"origin_choice": 2, "cell": {"a": 5.573, "b": 14.037, "c": 23.251}, "sites": [["Cs", "16g", 0.125, 0.125, 0.3007], ["Pt", "8a", 0.125, 0.125, 0.125], ["V", "8b", 0.125, 0.125, 0.625], ["S", "32h", 0.1003, 0.2796, 0.8235]], "relaxed_in": "r²SCAN+rVV10", "starting_structure": "a calculated one from the Alexandria database"}, "ground_state": {"method": "r²SCAN+rVV10", "program": "our DFT code", "energy_above_hull_meV_per_atom": 101, "magnetic_order": "antiferromagnetic"}, "notes_on_the_results": {"notes": ["Part of V 3d lies far down, among the s bands, which pull its lower mark down to −6.7 eV, so that isn't given as a value.", "The highest energy at which Cs 5p holds most of the states is −8.32 eV, and the next band begins 2.25 eV above that.", "The remaining notes are on the crystal's structure and ground state.", "In r²SCAN+rVV10, a gap as narrow as this crystal's is often half the real one, or less."]}, "run_times": {"this_property": ["Our DFT code, r²SCAN+rVV10 single point with density of states (16 atoms, 7×7×7 k-mesh, 11×11×11 k-mesh for the density of states, spin-polarised): 10 min on 16 vCPUs (Intel Xeon)."]}}